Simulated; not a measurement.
{"formula": "TaVIr2Ge2", "space_group": "Pm", "property": "electric field gradients and quadrupole couplings", "method": {"name": "r²SCAN", "program": "dft", "known_error": "These runs use's own PAW data, which differ from the ground state's."}, "notes": ["The gradients are for atoms at rest. Vzz is the tensor's principal value of largest size. A coupling is the size of eQVzz/h, for the isotope's tabulated quadrupole moment Q (Stone, IAEA, INDC(NDS)-0833, 2021). A site's number counts its element's sites in the structure's order.", "Spin–orbit coupling is left out, which can move the gradients at and beside Ta and Ir. In our tests it moved some heavy elements' by next to nothing, and Bi's in Bi₂Se₃ by over half.", "The remaining notes are on the crystal's structure and ground state.", "In an intermetallic compound, boride, carbide or silicide of a transition metal, the gap in r²SCAN can be too wide as well as too narrow."], "caution": "Some of these results are doubtful; see the notes after them.", "structure": {"cell": {"a": 8.334, "b": 4.172, "c": 12.498, "beta": 109.47}, "sites": [["Ta", "1a", 0, 0, 0], ["Ta", "1a", 0.2452, 0, 0.4964], ["Ta", "1a", 0.4964, 0, 0.999], ["Ta", "1b", 0.6228, 0.5, 0.7462], ["V", "1a", 0.7473, 0, 0.4948], ["V", "1b", 0.1193, 0.5, 0.7448], ["V", "1b", 0.3747, 0.5, 0.25], ["V", "1b", 0.8715, 0.5, 0.2489], ["Ir", "1a", 0.1813, 0, 0.8684], ["Ir", "1a", 0.4389, 0, 0.372], ["Ir", "1a", 0.6865, 0, 0.8736], ["Ir", "1a", 0.9288, 0, 0.3699], ["Ir", "1b", 0.0645, 0.5, 0.129], ["Ir", "1b", 0.3046, 0.5, 0.6234], ["Ir", "1b", 0.5606, 0.5, 0.1274], ["Ir", "1b", 0.8116, 0.5, 0.6178], ["Ge", "1a", 0.1246, 0, 0.2508], ["Ge", "1a", 0.3701, 0, 0.7476], ["Ge", "1a", 0.6217, 0, 0.2486], ["Ge", "1a", 0.8723, 0, 0.7425], ["Ge", "1b", 0.2465, 0.5, 0.9974], ["Ge", "1b", 0.499, 0.5, 0.4959], ["Ge", "1b", 0.7504, 0.5, 0.0027], ["Ge", "1b", 0.9927, 0.5, 0.4933]], "relaxed_in": "r²SCAN", "starting_structure": "a calculated one from the Open Quantum Materials Database"}, "values": {"sites": {"Ta1": {"Vzz_1e21_V_per_m2": -1.64, "asymmetry": 0.33, "isotope": "181Ta", "quadrupole_coupling_size_MHz": 126, "highest_NQR_line_MHz": 26.7}, "Ta2": {"Vzz_1e21_V_per_m2": -2.32, "asymmetry": 0.05, "isotope": "181Ta", "quadrupole_coupling_size_MHz": 178, "highest_NQR_line_MHz": 38.1}, "Ta3": {"Vzz_1e21_V_per_m2": -2.76, "asymmetry": 0.4, "isotope": "181Ta", "quadrupole_coupling_size_MHz": 211, "highest_NQR_line_MHz": 44.6}, "Ta4": {"Vzz_1e21_V_per_m2": 1.74, "asymmetry": 0.54, "isotope": "181Ta", "quadrupole_coupling_size_MHz": 133, "highest_NQR_line_MHz": 27.7}, "V1": {"Vzz_1e21_V_per_m2": -0.4, "asymmetry": 0.43, "isotope": "51V", "quadrupole_coupling_size_MHz": 0.507, "highest_NQR_line_MHz": 0.107}, "V2": {"Vzz_1e21_V_per_m2": 0.4, "asymmetry": 0.11, "isotope": "51V", "quadrupole_coupling_size_MHz": 0.5, "highest_NQR_line_MHz": 0.107}, "V3": {"Vzz_1e21_V_per_m2": 0.69, "asymmetry": 0.29, "isotope": "51V", "quadrupole_coupling_size_MHz": 0.873, "highest_NQR_line_MHz": 0.186}, "V4": {"Vzz_1e21_V_per_m2": 0.46, "asymmetry": 0.18, "isotope": "51V", "quadrupole_coupling_size_MHz": 0.579, "highest_NQR_line_MHz": 0.124}, "Ir1": {"Vzz_1e21_V_per_m2": -10.6, "asymmetry": 0.78, "Vzz_axis": "along a", "isotope": "191Ir", "quadrupole_coupling_size_MHz": 209, "highest_NQR_line_MHz": 115}, "Ir2": {"Vzz_1e21_V_per_m2": -8.25, "asymmetry": 0.05, "Vzz_axis": "along its bonds to Ge and Ta", "isotope": "191Ir", "quadrupole_coupling_size_MHz": 163, "highest_NQR_line_MHz": 81.4}, "Ir3": {"Vzz_1e21_V_per_m2": -0.66, "asymmetry": 0.84, "Vzz_axis": "along its bonds to Ge and Ta", "isotope": "191Ir", "quadrupole_coupling_size_MHz": 13.0, "highest_NQR_line_MHz": 7.2}, "Ir4": {"Vzz_1e21_V_per_m2": -8.32, "asymmetry": 0.06, "Vzz_axis": "along its bonds to Ge and Ta", "isotope": "191Ir", "quadrupole_coupling_size_MHz": 164, "highest_NQR_line_MHz": 82.1}, "Ir5": {"Vzz_1e21_V_per_m2": -9.53, "asymmetry": 0.83, "Vzz_axis": "along b", "isotope": "191Ir", "quadrupole_coupling_size_MHz": 188, "highest_NQR_line_MHz": 104}, "Ir6": {"Vzz_1e21_V_per_m2": 10.5, "asymmetry": 0.13, "Vzz_axis": "along its bonds to Ge and V", "isotope": "191Ir", "quadrupole_coupling_size_MHz": 207, "highest_NQR_line_MHz": 104}, "Ir7": {"Vzz_1e21_V_per_m2": -9.64, "asymmetry": 0.79, "Vzz_axis": "along b", "isotope": "191Ir", "quadrupole_coupling_size_MHz": 190, "highest_NQR_line_MHz": 105}, "Ir8": {"Vzz_1e21_V_per_m2": -8.3, "asymmetry": 0.02, "Vzz_axis": "along its bonds to Ge and Ta", "isotope": "191Ir", "quadrupole_coupling_size_MHz": 164, "highest_NQR_line_MHz": 81.9}, "Ge1": {"Vzz_1e21_V_per_m2": -1.64, "asymmetry": 0.79, "isotope": "73Ge", "quadrupole_coupling_size_MHz": 7.79, "highest_NQR_line_MHz": 1.23}, "Ge2": {"Vzz_1e21_V_per_m2": -1.21, "asymmetry": 0.41, "isotope": "73Ge", "quadrupole_coupling_size_MHz": 5.72, "highest_NQR_line_MHz": 0.94}, "Ge3": {"Vzz_1e21_V_per_m2": -0.81, "asymmetry": 0.8, "isotope": "73Ge", "quadrupole_coupling_size_MHz": 3.82, "highest_NQR_line_MHz": 0.602}, "Ge4": {"Vzz_1e21_V_per_m2": 1.31, "asymmetry": 0.57, "isotope": "73Ge", "quadrupole_coupling_size_MHz": 6.19, "highest_NQR_line_MHz": 1.0}, "Ge5": {"Vzz_1e21_V_per_m2": 1.68, "asymmetry": 0.08, "isotope": "73Ge", "quadrupole_coupling_size_MHz": 7.96, "highest_NQR_line_MHz": 1.33}, "Ge6": {"Vzz_1e21_V_per_m2": 1.69, "asymmetry": 0.34, "isotope": "73Ge", "quadrupole_coupling_size_MHz": 8.02, "highest_NQR_line_MHz": 1.32}, "Ge7": {"Vzz_1e21_V_per_m2": 0.73, "asymmetry": 0.04, "isotope": "73Ge", "quadrupole_coupling_size_MHz": 3.48, "highest_NQR_line_MHz": 0.58}, "Ge8": {"Vzz_1e21_V_per_m2": -1.04, "asymmetry": 0.68, "isotope": "73Ge", "quadrupole_coupling_size_MHz": 4.92, "highest_NQR_line_MHz": 0.789}}}, "ground_state": {"method": "r²SCAN", "program": "dft", "energy_above_hull_meV_per_atom": 12, "magnetic_order": "none"}, "notes_on_the_results": {"notes": ["By Löwdin's projections in the DFT code, Ir1's d orbitals hold 7.97 electrons, and dxy + dx²−y² − (dxz + dyz)/2 − dz² is −0.01, with z along the axis of Vzz; Ir6's d orbitals hold 7.95 electrons, and dxy + dx²−y² − (dxz + dyz)/2 − dz² is +0.01, with z along the axis of Vzz; Ir7's d orbitals hold 7.96 electrons, and dxy + dx²−y² − (dxz + dyz)/2 − dz² is 0.00, with z along the axis of Vzz. These counts move charge from anions to cations, so they compare only between sites with like neighbours, and to about 0.03 electron. A positive imbalance makes Vzz more positive, but uneven p orbitals, which aren't counted, often outweigh it.", "The gradient at Ir1, Ir2, Ir3, Ir4, Ir5, Ir6, Ir7 and Ir8 is less sure than the known error says.", "Where the asymmetry is near 1, Vzz's sign and axis say little."]}, "run_times": {"this_property": ["r²SCAN single point with electric field gradients (24 atoms, 120 k-points): 62 s on 4 vCPUs (AMD EPYC).", "r²SCAN single point (24 atoms, 120 k-points): 60 s on 16 vCPUs (AMD EPYC).", "Together these used 20 vCPU-minutes."]}}